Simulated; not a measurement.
{"formula": "BaCu2SnSe4", "space_group": "Ama2", "property": "effective masses", "method": {"name": "r²SCAN+rVV10 without spin–orbit coupling or phonons, as the bare bands' conductivity masses, averaged over each edge's carriers at 300 K", "program": "The DFT code and BoltzTraP2 26.3.1"}, "notes": ["A carrier's mass is the harmonic mean over directions.", "The distance to the next band is the least at one k-point, among the states within 0.1 eV of the edge.", "Spin–orbit coupling on its heavy atoms can change the masses markedly.", "Coordinates of k are in the reciprocal axes of the conventional cell.", "The remaining notes are on the crystal's structure and ground state.", "r²SCAN+rVV10 puts Cu's and Ag's filled d levels too high, so such a compound's gap is typically 0.6 to 1.1 eV too narrow, and can close."], "caution": "Some of these results are doubtful; see the notes after them.", "values": {"electron_mass_mₑ": 0.2, "electron_masses_by_direction_mₑ": {"along c": 0.14, "along a": 0.23, "along b": 0.33}, "electron_density_of_states_mass_mₑ": 0.2, "effective_density_of_conduction_states_at_300_K_per_cm3": 2.2e+18, "conduction_bottom_at": "Γ", "distance_to_the_next_conduction_band_eV": 0.62, "hole_mass_mₑ": 1.5, "hole_masses_by_direction_mₑ": {"along a": 0.66, "along c": 3.2, "along b": 4.4}, "hole_density_of_states_mass_mₑ": 2.8, "effective_density_of_valence_states_at_300_K_per_cm3": 1.2e+20, "valence_top_at": "zone-boundary point k = (0, 1, 0)", "distance_to_the_next_valence_band_eV": 0.01}, "structure": {"cell": {"a": 11.031, "b": 11.232, "c": 6.745}, "sites": [["Ba", "4a", 0, 0, 0], ["Cu", "8c", 0.1297, 0.2201, 0.404], ["Sn", "4b", 0.25, 0.3514, 0.9044], ["Se", "4b", 0.25, 0.062, 0.253], ["Se", "4b", 0.25, 0.3901, 0.2763], ["Se", "8c", 0.0693, 0.2443, 0.7461]], "relaxed_in": "r²SCAN+rVV10", "starting_structure": "a measured one from the Crystallography Open Database"}, "ground_state": {"method": "r²SCAN+rVV10", "program": "dft", "energy_above_hull_meV_per_atom": 4, "magnetic_order": "none"}, "notes_on_the_results": {"notes": ["HSE06 puts the valence top at Γ, so the holes' masses may differ from these.", "The gap of these bands, 0.78 eV, is well under HSE06's with spin–orbit coupling, 1.50, so a light band's mass is probably too light."], "on_the_method": {"known_error": "These bands' gap is far from HSE06's, which our tests don't cover, and a light band's mass can then be off by a factor of two or more."}}, "run_times": {"this_property": ["r²SCAN+rVV10 single point with band energies, 6 runs (16 atoms, 75 k-points): from 23 s (bands at 32 k-points) to 71 s (bands at 250 k-points) on 16 vCPUs (AMD EPYC), summing to 5.4 min.", "r²SCAN+rVV10 single point with band energies (16 atoms, 75 k-points, bands at 1 k-point): 40 s on 4 vCPUs (AMD EPYC).", "BoltzTraP2, band interpolation and Boltzmann transport (16 atoms, 5 bands, 550 irreducible k-points): 9 s on 4 vCPUs (Intel Xeon).", "Together these used 90 vCPU-minutes."]}}